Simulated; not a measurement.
{"title": "H₂O(g) → OH* + H*, at two top atoms that face each other across a trough (bare In and bare P) on InP(110)", "sort": "dissociative adsorption", "process": "epitaxy on InP from the vapour, or its doping, pretreatment or contamination", "equation": "H₂O(g) → OH* + H*", "surface": "InP(110): unreconstructed, and the face of cleavage rather than the usual one of growth. It is clean. The site is two top atoms that face each other across a trough (In and P), which are bare. In the equation, * marks a group on the surface.", "molecules": ["water"], "series": [{"series": "dissociative adsorption, as the reaction changes (crystal: InP; face: (110); cover of the other sites: none; at two top atoms that face each other across a trough (bare In and bare P))", "what_changes": "the reaction", "here": "H₂O(g) → OH* + H*"}, {"series": "dissociative adsorption, as the site changes (reaction: H₂O(g) → OH* + H*; crystal: InP; face: (110); cover of the other sites: none)", "what_changes": "the site", "here": "at two top atoms that face each other across a trough (bare In and bare P)"}, {"series": "dissociative adsorption, as the crystal changes (reaction: H₂O(g) → OH* + H*; face: (110); cover of the other sites: none; site: two top atoms that face each other across a trough)", "what_changes": "the crystal", "here": "InP, at two top atoms that face each other across a trough (bare In and bare P)"}], "method": {"slab": "The slab has 5 atomic layers, and was built at the bulk's r²SCAN+rVV10 lattice constants. Its lowest layer is held, as is the underside's ending of H. The top's reconstruction and cover were chosen, and weren't tested against others. For this record DFT relaxed all but the 24 held atoms of the slab's 72 (In₃₀P₃₀H₁₂), in a periodic cell of 12.49 by 11.77 Å at 90° (1.47 nm²) that is 25 Å high. Any DFT that went into making the slab beforehand, as for its lattice constants, was done in our DFT code, another plane-wave PAW code.", "dft": "Plane-wave PAW DFT in VASP 6.6.1, with a cutoff of 500 eV, a 2×2 mesh of k-points shifted from Γ by 0.5 and 0.5 of a step, Gaussian smearing of 0.02 eV and a dipole correction. Each gas is one molecule in a box, at the same cutoff. The PAW datasets are VASP's H_GW, In_d, O_GW_new and P_h, whose projectors are applied in real space on slabs. Structures were converged on r²SCAN+rVV10's own forces, to 0.03 eV/Å unless a doubt says otherwise, by our optimiser, in which a learned potential only chooses the next point. Each energy is then a single point from a fresh start, with its total moment held at a whole number. Where a closed shell on a slab had orbitals that polarise easily, or a narrow gap, a start with opposed moments was tried too, and a triplet if that won, if the gap was narrow or, in r²SCAN+rVV10, if one atom had filled and empty levels close together. A molecule with a small gap was tried at other total moments. Other methods began from r²SCAN+rVV10's moments, and on a slab kept an open shell's total. The lowest state is given, and that search can miss a lower one. The values in HSE06-D3(BJ), rev-vdW-DF2 and RPBE are such single points on r²SCAN+rVV10's structures, and not those methods' own minima or saddles. RPBE has no dispersion term, so can put a state that dispersion binds, as it does a large adsorbed molecule, far too high. Short launches in RPBE start each run, seed its spins, and print the charges of r²SCAN+rVV10's orbitals, which they then hold still. Their energies and forces, of which VASP can warn, aren't used.", "search": "Paths were searched with the potential PET-MAD (PET-MAD-S 1.6, learned from r²SCAN without spin), with D3(BJ) added. From 2 choices of reacting atoms it relaxed 97 poses with the bonds half made, tried to climb from 8 of them to saddles, and drove the bonds from 10 other starts, and found 15 paths, repeats included. The choices were of these sorts: OH goes to the In atom and H to the P atom; OH goes to the P atom and H to the In atom. One of the lowest paths was then tried in DFT. Each saddle has a negative curvature in DFT, and was followed down on both sides. A lower path, or another reaction altogether, may exist. Any barrier between the gas and the path's start wasn't searched for in DFT.", "zero_point_terms": "They are harmonic, from the vibrations of 11 atoms at and around the reacting bonds, with all the others held. Each is for r²SCAN+rVV10's own states, and needn't suit a method whose value is between others. DFT's are from central differences of 0.03 Å, which soften the turning of an X–H, so that a free H₂'s or HF's reads up to about 200i cm⁻¹. "}, "known_errors": ["This sort of step missed our check against measurements. Against 3 measured activation energies of hydrides' and HCl's sticking on Si(001) and Ge(001), with zero-point terms added and the lowest of our mechanisms for each, r²SCAN+rVV10 was off by 0.33 eV on average (98% of their mean size), and too low in each. On the same structures the error was 0.26 eV (77%) in HSE06-D3(BJ), 0.21 eV (62%) in rev-vdW-DF2, 0.19 eV (57%) in RPBE. An apparent activation energy of sticking is only a rough measure of the saddle's energy from the gas. These checks, and any counts of repeated searches, are from calculations in our DFT code, another code. On our DFT code's structures for 81 cases, VASP's barriers and energies differed from that code's by a mean 0.016 eV in r²SCAN+rVV10 (1.4% of their mean size), by 0.009 eV or less in HSE06-D3(BJ) and RPBE (under 1%), and by 0.031 eV in rev-vdW-DF2 (3%). In the 38 quickest of 64 cases that were repeated whole, r²SCAN+rVV10's values differed by a median 0.013 eV (1%). But three of those searches ended with another path or site, and had values up to fourfold, or 1.5 eV, apart.", "In 94 random steps of this kind, a second search with two to four times the tries found a path more than 0.1 eV lower, or one with no barrier, in 6, where barriers averaged 1.0 eV. Six slower ones hadn't ended, and neither search can find a mechanism that wasn't among its routes.", "In our DFT code, a finer k-mesh moved barriers and reaction energies by under 0.01 eV on average (under 1%), and by 0.17 eV at most.", "Energies are electronic ones, extrapolated to no smearing, with no zero-point, thermal or entropy terms and no spin–orbit coupling. They hold for this slab and coverage, and the slab's size wasn't varied for this case."], "reacting_bonds": {"site_and_mechanism": "OH goes to the In atom and H to the P atom", "bonds_to_form": ["O73–In8", "H74–P10"], "bonds_to_break": ["O73–H74"]}, "outcome": "One saddle was found on the path.", "values": [{"quantity": "barrier", "definition": "The energy of the saddle less that of the adsorbed complex. The path itself starts 0.12 eV above the latter, and no barrier between those two was calculated.", "eV": {"r²SCAN+rVV10": 0.88, "HSE06-D3(BJ)": 0.98, "rev-vdW-DF2": 0.8, "RPBE": 0.84}, "agreement": "The slab's 3 methods with dispersion span 0.18 eV, or 20% of r²SCAN+rVV10's value.", "zero_point_term_to_add_eV": {"r²SCAN+rVV10": -0.17}}, {"quantity": "saddle's energy from the gas", "definition": "The energy of the saddle less that of the reactants apart. It's negative where the saddle lies below the gas's level.", "eV": {"r²SCAN+rVV10": -0.1, "HSE06-D3(BJ)": 0.05, "rev-vdW-DF2": -0.05, "RPBE": 0.36}, "agreement": "The slab's 3 methods with dispersion disagree on the sign, and span 0.15 eV. RPBE, without dispersion, has the opposite sign to r²SCAN+rVV10.", "zero_point_term_to_add_eV": {"r²SCAN+rVV10": -0.08}}, {"quantity": "reverse barrier", "definition": "The energy of the saddle less that of the path's end.", "eV": {"r²SCAN+rVV10": 0.16, "HSE06-D3(BJ)": 0.2, "rev-vdW-DF2": 0.13, "RPBE": 0.19}, "agreement": "The slab's 3 methods with dispersion span 0.07 eV, or 44% of r²SCAN+rVV10's value.", "zero_point_term_to_add_eV": {"r²SCAN+rVV10": -0.05}}, {"quantity": "adsorption energy", "definition": "The energy of the adsorbed complex less that of the reactants apart. It's negative where the gas binds, before it reacts. Only places near the reacting sites were searched.", "eV": {"r²SCAN+rVV10": -0.99, "HSE06-D3(BJ)": -0.93, "rev-vdW-DF2": -0.85, "RPBE": -0.48}, "agreement": "The slab's 3 methods with dispersion agree on the sign, and span 0.14 eV, or 14% of r²SCAN+rVV10's value. RPBE, without dispersion, has the same sign as r²SCAN+rVV10.", "zero_point_term_to_add_eV": {"r²SCAN+rVV10": 0.09}}, {"quantity": "reaction energy", "definition": "The energy of the path's end less that of the reactants apart. It's negative where the step releases energy. The product is the minimum in which this path ends, and may not be the lowest.", "eV": {"r²SCAN+rVV10": -0.26, "HSE06-D3(BJ)": -0.14, "rev-vdW-DF2": -0.18, "RPBE": 0.17}, "agreement": "The slab's 3 methods with dispersion agree on the sign, and span 0.12 eV, or 46% of r²SCAN+rVV10's value. RPBE, without dispersion, has the opposite sign to r²SCAN+rVV10.", "zero_point_term_to_add_eV": {"r²SCAN+rVV10": -0.02}}], "rate_constants": {"about": "log₁₀ of rates in s⁻¹ over one saddle at one site, by harmonic transition-state theory. Each takes its method's energies, and r²SCAN+rVV10's quantum vibrations of the atoms that the zero-point terms cover, with those under 50 cm⁻¹ raised to that. The spread is that of the methods with dispersion. It isn't the whole error, since tunnelling, other paths, anharmonic motion and the other atoms' entropy are left out. None is given where a barrier is too low for the theory, or from a molecule that the method binds by under 3kT. They haven't been checked against measurements, and aren't rates of growth or etching.", "tables": [{"of": "From the gas over the saddle. It's for a free site and an ideal gas at 1 Torr, and holds while adsorbed molecules mostly desorb again. None is given where they would mostly fill the site.", "rates": [{"celsius": 400, "log10_per_second": {"r²SCAN+rVV10": 3.8, "HSE06-D3(BJ)": 2.6, "rev-vdW-DF2": 3.4, "RPBE": 0.3}, "spread_in_decades": 1.2}, {"celsius": 550, "log10_per_second": {"r²SCAN+rVV10": 3.6, "HSE06-D3(BJ)": 2.7, "rev-vdW-DF2": 3.3, "RPBE": 0.8}, "spread_in_decades": 0.9}, {"celsius": 700, "log10_per_second": {"r²SCAN+rVV10": 3.5, "HSE06-D3(BJ)": 2.7, "rev-vdW-DF2": 3.3, "RPBE": 1.1}, "spread_in_decades": 0.8}]}, {"of": "From the adsorbed complex over the saddle. The molecule can desorb instead, so this doesn't rank gases by how readily they react.", "rates": [{"celsius": 400, "log10_per_second": {"r²SCAN+rVV10": 7.3, "HSE06-D3(BJ)": 6.6, "rev-vdW-DF2": 7.9, "RPBE": 7.6}, "spread_in_decades": 1.3}, {"celsius": 550, "log10_per_second": {"r²SCAN+rVV10": 8.3, "HSE06-D3(BJ)": 7.7, "rev-vdW-DF2": 8.8, "RPBE": 8.6}, "spread_in_decades": 1.1}, {"celsius": 700, "log10_per_second": {"r²SCAN+rVV10": 9.1, "HSE06-D3(BJ)": 8.6, "rev-vdW-DF2": 9.5, "RPBE": 9.3}, "spread_in_decades": 0.9}]}, {"of": "Backwards from the path's end over the saddle.", "rates": [{"celsius": 400, "log10_per_second": {"r²SCAN+rVV10": 11.3, "HSE06-D3(BJ)": 10.9, "rev-vdW-DF2": 11.4, "RPBE": 11.0}, "spread_in_decades": 0.5}, {"celsius": 550, "log10_per_second": {"r²SCAN+rVV10": 11.4, "HSE06-D3(BJ)": 11.1, "rev-vdW-DF2": 11.5, "RPBE": 11.2}, "spread_in_decades": 0.4}, {"celsius": 700, "log10_per_second": {"r²SCAN+rVV10": 11.5, "HSE06-D3(BJ)": 11.3, "rev-vdW-DF2": 11.6, "RPBE": 11.3}, "spread_in_decades": 0.3}]}]}, "notes": ["HSE06-D3(BJ)'s exact exchange is on VASP's coarser grid (PRECFOCK = Fast). "], "states": {"about": "All of these are r²SCAN+rVV10's, unless a key names another method. An atom's number is its place in the cell, and a bonded neighbour is any atom within about 1.3 times the sum of the covalent radii, which at a saddle can be a mere contact. Energies count from the surface before the step, with any arriving gas far away. An imaginary wavenumber is from DFT's curvature along a direction that the optimiser's model gave, so its size is roughly a lower limit. Stiff vibrations are the harmonic ones above 1300 cm⁻¹, of the atoms around the reacting bonds alone. A slab's gap and edges are those of the whole thin slab at its k-points, surface states and underside included, so they aren't the material's own. Those points omit Γ, so they can overstate even the slab's gap, and serve only to compare states. Where a molecule has no bound empty level, its LUMO is a state of its box. The dipole is the whole cell's, and is positive where its positive end is on top. Bader's charges are from VASP's smooth valence density, in basins that critic2 found, and in tests lay up to 0.23 e from those of our DFT code (about 6% of Si's, and 10% of H's). ", "in_order": [{"state": "the surface before the step", "is": "a minimum", "bonded_neighbours_Å": {"In8": "P5 2.51, P4 2.51, P20 2.52", "P10": "In1 2.51, In2 2.51, In22 2.57"}, "bader_charges_e": {"In8": 0.84, "P10": -0.8}, "gap_eV": {"r²SCAN+rVV10": 1.96, "HSE06-D3(BJ)": 2.37}, "band_edges_from_the_vacuum_eV": {"r²SCAN+rVV10": {"highest_filled": -5.61, "lowest_empty": -3.66}, "HSE06-D3(BJ)": {"highest_filled": -5.83, "lowest_empty": -3.46}}, "dipole_e_Å": -0.01}, {"state": "the arriving gas", "is": "a molecule of H₂O", "lengths_Å": {"O73–H74": 0.96}, "stiff_vibrations_per_cm": [1631, 3777, 3881], "bonded_neighbours_Å": {"O73": "H75 0.96, H74 0.96", "H74": "O73 0.96"}, "bader_charges_e": {"O73": -1.24, "H74": 0.61}, "homo_lumo_gap_eV": {"r²SCAN+rVV10": 7.2, "HSE06-D3(BJ)": 7.96}}, {"state": "the adsorbed complex", "is": "a minimum off the path, the lowest that was found with the gas whole, which may lie at another site", "energy_eV": -0.99, "lengths_Å": {"O73–H74": 0.98, "O73–In8": 2.36, "H74–In8": 2.87}, "stiff_vibrations_per_cm": [1626, 3486, 3532], "bonded_neighbours_Å": {"In8": "O73 2.36, P20 2.53, P5 2.53, P4 2.53", "O73": "H75 0.98, H74 0.98, In8 2.36", "H74": "O73 0.98"}, "bader_charges_e": {"In8": 1.0, "O73": -1.27, "H74": 0.63, "sum over the atoms from the gas": -0.01}, "gap_eV": {"r²SCAN+rVV10": 1.99, "HSE06-D3(BJ)": 2.41}, "dipole_e_Å": 0.03}, {"state": "the path's start", "is": "a minimum", "energy_eV": -0.87, "lengths_Å": {"O73–In8": 2.37, "H74–P10": 2.5, "O73–H74": 0.98}}, {"state": "the saddle", "is": "a saddle", "energy_eV": -0.1, "lengths_Å": {"O73–In8": 2.15, "H74–P10": 1.54, "O73–H74": 1.56}, "angles_deg": {"H74–O73–In8": 134, "O73–H74–P10": 160}, "imaginary_wavenumber_per_cm": 460, "stiff_vibrations_per_cm": [1342, 3792], "bonded_neighbours_Å": {"In8": "O73 2.15, P20 2.54, P4 2.55, P5 2.60", "P10": "H74 1.54, In2 2.53, In1 2.56, In22 2.59", "O73": "H75 0.96, In8 2.15", "H74": "P10 1.54"}, "bader_charges_e": {"In8": 1.11, "P10": -0.65, "O73": -1.26, "H74": 0.13, "sum over the atoms from the gas": -0.51}, "gap_eV": {"r²SCAN+rVV10": 1.93, "HSE06-D3(BJ)": 2.36}, "dipole_e_Å": 0.14}, {"state": "the path's end", "is": "a minimum", "energy_eV": -0.26, "lengths_Å": {"O73–In8": 2.06, "H74–P10": 1.42, "O73–H74": 2.65}, "stiff_vibrations_per_cm": [2393, 3824], "bonded_neighbours_Å": {"In8": "O73 2.06, P4 2.57, P20 2.57, P5 2.58", "P10": "H74 1.42, In2 2.55, In1 2.56, In22 2.61", "O73": "H75 0.96, In8 2.06", "H74": "P10 1.42"}, "bader_charges_e": {"In8": 1.15, "P10": -0.2, "O73": -1.28, "H74": -0.37, "sum over the atoms from the gas": -1.05}, "gap_eV": {"r²SCAN+rVV10": 1.89, "HSE06-D3(BJ)": 2.34}, "dipole_e_Å": 0.08}]}, "structures": {"about": "Positions in Å of the reacting groups and the atoms that hold them, with the vacuum along +z. The slab is periodic in its plane, so two bonded atoms may be printed a cell apart. The minima and saddles are r²SCAN+rVV10's.", "the path's start": "In1 0.00 11.25 15.34; In2 4.20 11.28 15.31; P4 2.07 4.16 15.98; P5 6.20 4.19 16.00; In8 4.12 5.54 15.46; P10 2.12 10.01 15.93; P20 4.17 7.27 13.62; In22 2.10 8.74 13.68; O73 3.78 7.19 17.12; H74 3.33 8.01 16.80; H75 3.23 6.89 17.86", "the saddle": "In1 -0.08 11.22 15.35; In2 4.37 11.30 15.29; P4 2.06 4.14 16.00; P5 6.10 4.31 16.03; In8 3.98 5.77 15.63; P10 2.19 10.09 15.72; P20 4.18 7.25 13.58; In22 2.13 8.70 13.53; O73 3.36 7.47 16.79; H74 2.59 8.80 16.45; H75 3.26 7.31 17.73", "the path's end": "In1 -0.20 11.39 15.29; In2 4.41 11.37 15.32; P4 2.10 4.13 16.01; P5 6.18 4.19 16.01; In8 4.11 5.70 15.72; P10 2.10 10.30 15.60; P20 4.19 7.22 13.64; In22 2.13 8.65 13.58; O73 3.83 7.33 16.94; H74 2.15 9.36 16.66; H75 4.00 7.15 17.87"}, "run_times": ["relaxations with the learned potential PET-MAD and D3(BJ) (72 atoms): 23 s on 8 vCPUs (AMD EPYC).", "search for the step's paths with the learned potential PET-MAD and D3(BJ) (75 atoms): 990 s on 16 vCPUs (AMD EPYC).", "r²SCAN+rVV10 relaxation in VASP, with the learned potential PET-MAD choosing the steps, 3 runs (72 to 75 atoms): 377 to 887 s each on 32 vCPUs (AMD EPYC, Intel Xeon).", "r²SCAN+rVV10 single point in VASP, after a rough start in RPBE, 6 runs (72 to 75 atoms): 346 to 792 s each on 32 vCPUs (AMD EPYC).", "r²SCAN+rVV10 relaxation of a molecule in VASP, with the learned potential PET-MAD choosing the steps (3 atoms): 133 s on 8 vCPUs (Intel Xeon).", "r²SCAN+rVV10 single point of a molecule in VASP, after a rough start in RPBE (3 atoms): 155 s on 8 vCPUs (AMD EPYC).", "r²SCAN+rVV10 search for saddles and their ends in VASP, with the learned potential PET-MAD choosing the steps (75 atoms): 5,373 s on 32 vCPUs (AMD EPYC).", "rev-vdW-DF2 single point of a molecule in VASP, after a rough start in RPBE (3 atoms): 42 s on 8 vCPUs (AMD EPYC).", "RPBE single point of a molecule in VASP, after a rough start in RPBE (3 atoms): 24 s on 8 vCPUs (AMD EPYC).", "HSE06-D3(BJ) single point of a molecule in VASP, after a rough start in RPBE (3 atoms): 37 s on 8 vCPUs (AMD EPYC).", "rev-vdW-DF2 single point in VASP, after a rough start in RPBE, 4 runs (72 to 75 atoms): 270 to 581 s each on 32 vCPUs (AMD EPYC, Intel Xeon).", "RPBE single point in VASP, after a rough start in RPBE, 4 runs (72 to 75 atoms): 218 to 267 s each on 32 vCPUs (AMD EPYC, Intel Xeon).", "HSE06-D3(BJ) single point in VASP, after a rough start in RPBE, 4 runs (72 to 75 atoms): 2,954 to 3,705 s each on 32 vCPUs (AMD EPYC).", "r²SCAN+rVV10 force constants by finite differences in VASP, 4 runs (72 to 75 atoms): 9,948 to 11,889 s each on 32 vCPUs (AMD EPYC).", "r²SCAN+rVV10 force constants by finite differences in VASP (3 atoms): 594 s on 8 vCPUs (AMD EPYC)."]}